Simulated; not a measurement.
{"formula": "Ba2PtP2", "space_group": "C2/m", "property": "electric field gradients and quadrupole couplings", "method": {"name": "r²SCAN+rVV10", "program": "dft", "known_error": "In our tests on 74 crystals, 83 quadrupole couplings of various elements lay typically 10% from the measured ones, and within 25% four times in five, though small ones can be far off."}, "notes": ["The gradients are for atoms at rest. Vzz is the tensor's principal value of largest size. A coupling is the size of eQVzz/h, for the isotope's tabulated quadrupole moment Q (Stone, IAEA, INDC(NDS)-0833, 2021). A site's number counts its element's sites in the structure's order.", "Spin–orbit coupling is left out, which can move the gradients at and beside Pt. In our tests it moved some heavy elements' by next to nothing, and Bi's in Bi₂Se₃ by over half."], "caution": "Some of these results are doubtful; see the notes after them.", "values": {"sites": {"Ba1": {"Vzz_1e21_V_per_m2": -11.8, "asymmetry": 0.15, "Vzz_axis": "at 58° to its shortest bond (to P)", "isotope": "137Ba", "quadrupole_coupling_size_MHz": 67.2, "highest_NQR_line_MHz": 33.7}, "Ba2": {"Vzz_1e21_V_per_m2": -12.3, "asymmetry": 0.34, "Vzz_axis": "at 49° to its shortest bond (to P)", "isotope": "137Ba", "quadrupole_coupling_size_MHz": 70.0, "highest_NQR_line_MHz": 35.6}, "Pt": {"Vzz_1e21_V_per_m2": null}, "P1": {"Vzz_1e21_V_per_m2": 6.17, "asymmetry": 0.8}, "P2": {"Vzz_1e21_V_per_m2": -3.2, "asymmetry": 0.34}}}, "structure": {"cell": {"a": 11.889, "b": 4.148, "c": 11.209, "beta": 107.36}, "sites": [["Ba", "4i", 0.0868, 0, 0.403], ["Ba", "4i", 0.2971, 0, 0.859], ["Pt", "4i", 0.4327, 0, 0.1726], ["P", "4i", 0.0319, 0, 0.9131], ["P", "4i", 0.3535, 0, 0.3471]], "relaxed_in": "r²SCAN+rVV10", "starting_structure": "a guess, made by putting other elements into a known structure and scaling its cell"}, "ground_state": {"method": "r²SCAN+rVV10", "program": "dft", "energy_above_hull_meV_per_atom": 77, "magnetic_order": "none"}, "notes_on_the_results": {"notes": ["In 10²¹ V/m², Vzz comes out as +37.4 (asymmetry 0.65) at Pt. That isn't given as a value, since it's what is left of large parts that cancel, on which our codes have disagreed.", "At P1 and P2, a coarser mesh of k-points may change the gradient by up to a quarter, or by 0.04 × 10²¹ V/m² where it is small."]}, "run_times": {"this_property": ["r²SCAN+rVV10 single point with electric field gradients, 2 runs (10 atoms): 23 s (800 k-points) and 29 s (1,600 k-points) on 16 vCPUs (AMD EPYC)."]}}